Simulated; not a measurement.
{"formula": "Ca2PtAl", "space_group": "R3m", "property": "one free layer's structure and bands, and the energy to peel it off the crystal", "method": {"name": "r²SCAN+rVV10", "program": "dft", "known_error": "In our tests its exfoliation energies lay within the wide scatter of measurements for three crystals and 35% under the one measurement for a fourth, and of gapless layers only graphene has been compared, whose work function it put 0.3 eV too low."}, "notes": ["The layer's values leave out spin–orbit coupling.", "The layer was relaxed with about 14 Å of vacuum between its images, keeping its symmetry, and wasn't tested for distortions or unstable vibrations. Its cell is converged to about 0.3% by its stress, with any steps made between relaxations in fixed cells.", "The space group and the ground state are the bulk crystal's, as are the sizes of the errors in the later notes, though their warnings about the method hold for the layer too."], "caution": "Some of these results are doubtful; see the notes after them.", "values": {"exfoliation_energy_meV_per_Å2": 42.9, "exfoliation_energy_meV_per_atom": 170, "layer_band_gap_eV": 0.0, "layer_states_at_fermi_level_per_eV_per_atom": 0.7, "layer_work_function_eV": 2.62, "layer_magnetic_order": "none", "layer_thickness_between_outermost_nuclei_Å": 3.62, "layer_strain_when_freed_percent": 1.5, "layer_spacing_in_the_crystal_Å": 7.3, "shortest_contact_between_layers_Å": 4.23}, "structure": {"free_layer": {"layer_group_in_its_standard_setting": "p-6m2", "cell": {"a": 4.343, "b": 4.343, "gamma": 120.0}, "columns": ["element", "x", "y", "height_Å"], "atoms": [["Ca", 0.0, 0.0, -1.808], ["Ca", 0.0, 0.0, 1.808], ["Pt", 0.3333, 0.6667, 0.0], ["Al", 0.6667, 0.3333, 0.0]], "relaxed_in": "r²SCAN+rVV10"}, "bulk_crystal": {"cell": {"a": 4.28, "c": 21.902}, "sites": [["Ca", "3a", 0, 0, 0], ["Ca", "3a", 0, 0, 0.1763], ["Pt", "3a", 0, 0, 0.421], ["Al", "3a", 0, 0, 0.7551]], "relaxed_in": "r²SCAN+rVV10", "starting_structure": "a calculated one from the Alexandria database"}}, "ground_state": {"method": "r²SCAN+rVV10", "program": "dft", "energy_above_hull_meV_per_atom": 79, "magnetic_order": "none"}, "notes_on_the_results": {"notes": ["Those differ slightly, which adds to the error of any difference between the runs, and can by itself fail a check.", "The shortest contact between the crystal's layers is Ca–Ca, which may be partly a chemical bond, unlike those in the van der Waals crystals of our tests."]}, "run_times": {"this_property": ["r²SCAN+rVV10 single point (4 atoms, 1,521 k-points): 43 s on 4 vCPUs (AMD EPYC).", "r²SCAN+rVV10 single point (4 atoms, 1,521 k-points): 25 s on 16 vCPUs (AMD EPYC).", "r²SCAN+rVV10 single point, 4 runs (4 atoms, 169 k-points, cell with vacuum): from 18 s to 2.1 min (spin-polarised) on 4 vCPUs (AMD EPYC), summing to 4.3 min.", "r²SCAN+rVV10 relaxation in a fixed cell, 3 runs (4 atoms, 169 k-points, cell with vacuum): from 43 s (3 steps) to 66 s (4 steps) on 4 vCPUs (AMD EPYC), summing to 2.7 min.", "r²SCAN+rVV10 single point with band energies (4 atoms, 169 k-points, bands at 90 k-points, cell with vacuum): 39 s on 4 vCPUs (AMD EPYC).", "Together these used 40 vCPU-minutes."]}}